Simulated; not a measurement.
{"formula": "Cu2MgGeSe4", "space_group": "I-42m", "property": "Seebeck coefficient against doping and temperature", "of": {"carriers": "electrons"}, "method": {"name": "Boltzmann equation at a constant relaxation time, on r²SCAN's bands with spin–orbit coupling", "program": "The DFT code and BoltzTraP2 26.3.1", "known_error": "In our tests on 18 doped crystals with gaps under 1 eV in r²SCAN, it missed 76 measured coefficients by 24 μV/K in the median, and nine in ten by under 100."}, "notes": ["BoltzTraP2 interpolated the bands from 151 k-points that symmetry leaves distinct, and misses further points near the edges by about 2 meV.", "The undoped values hang on the gap, and the coefficient above all on the assumption that electrons and holes have the same relaxation time. At 300 K they hold only for a perfect crystal, since a real one's defects can outnumber so few carriers.", "Each mass is that of one parabolic band with as many electrons and the same conductivity or Seebeck coefficient. Those are of the electrons alone, and count the undoped crystal's own among them.", "The values without an axis are for grains of all orientations side by side.", "While one sign of carrier conducts, the coefficient depends on how the relaxation time changes with energy, and not on its length. The second set of values has scattering in proportion to the density of states, which in doped crystals missed measurements by more, nearly always falling short, and sometimes had the wrong sign.", "Doping only moves the Fermi level in the static crystal's bands, which is crude at 10²¹ per cm³. Phonon drag and polarons are left out, and whether the crystal can be so doped or so heated isn't calculated.", "The remaining notes are on the crystal's structure and ground state.", "r²SCAN puts Cu's and Ag's filled d levels too high, so such a compound's gap is typically 0.6 to 1.1 eV too narrow, and can close."], "caution": "Some of these results are doubtful; see the notes after them.", "structure": {"cell": {"a": 5.72, "c": 11.06}, "sites": [["Cu", "4d", 0, 0.5, 0.25], ["Mg", "2a", 0, 0, 0], ["Ge", "2b", 0, 0, 0.5], ["Se", "8i", 0.2357, 0.2357, 0.3678]], "relaxed_in": "r²SCAN", "starting_structure": "a calculated one, made by putting other elements into a structure from the Materials Project or the Crystallography Open Database and relaxing it with the learned potential PET-OMat"}, "values": {"net_doping_per_cm3": [1e+18, 1e+19, 1e+20, 1e+21], "seebeck_coefficient_microvolt_per_K": {"300 K": [-211, -76, -58, null], "600 K": [-299, -158, -106, null], "900 K": [-182, -230, -156, null]}, "seebeck_coefficient_with_scattering_by_density_of_states_microvolt_per_K": {"300 K": [-150, -27, 58, null], "600 K": [-232, -71, 44, null], "900 K": [-205, -125, 9, null]}, "seebeck_coefficient_by_axis_microvolt_per_K": {"a": {"300 K": [-211, -76, -65, null], "600 K": [-299, -161, -119, null], "900 K": [-179, -239, -171, null]}, "c": {"300 K": [-211, -76, -45, null], "600 K": [-299, -152, -80, null], "900 K": [-187, -211, -118, null]}}, "conductivity_over_relaxation_time_1e18_per_ohm_m_s": {"300 K": [0.23, 1.8, 8.6, null], "600 K": [0.19, 1.5, 7.7, null], "900 K": [0.49, 1.2, 6.5, null]}, "conductivity_over_relaxation_time_by_axis_1e18_per_ohm_m_s": {"a": {"300 K": [0.22, 1.7, 8.7, null], "600 K": [0.19, 1.4, 7.9, null], "900 K": [0.49, 1.1, 6.8, null]}, "c": {"300 K": [0.25, 1.9, 8.6, null], "600 K": [0.21, 1.6, 7.3, null], "900 K": [0.49, 1.2, 5.8, null]}}, "undoped_seebeck_coefficient_microvolt_per_K": {"300 K": -540, "600 K": -250, "900 K": -151}, "undoped_seebeck_coefficient_with_scattering_by_density_of_states_microvolt_per_K": {"300 K": -704, "600 K": -336, "900 K": -216}, "undoped_seebeck_coefficient_by_axis_microvolt_per_K": {"a": {"300 K": -513, "600 K": -236, "900 K": -145}, "c": {"300 K": -590, "600 K": -276, "900 K": -163}}, "undoped_conductivity_over_relaxation_time_1e18_per_ohm_m_s": {"300 K": 0.00033, "600 K": 0.063, "900 K": 0.44}, "undoped_conductivity_over_relaxation_time_by_axis_1e18_per_ohm_m_s": {"a": {"300 K": 0.00032, "600 K": 0.061, "900 K": 0.44}, "c": {"300 K": 0.00035, "600 K": 0.066, "900 K": 0.44}}, "undoped_carriers_of_each_sign_per_cm3": {"300 K": 1200000000000000.0, "600 K": 3e+17, "900 K": 3.1e+18}, "fermi_level_above_the_conduction_band_bottom_eV": {"300 K": [0.01, 0.13, 0.35, null], "600 K": [-0.05, 0.1, 0.31, null], "900 K": [-0.06, 0.03, 0.25, null]}, "conductivity_mass_in_electron_masses": {"300 K": [0.12, 0.16, 0.33, null], "600 K": [0.16, 0.19, 0.37, null], "900 K": [0.24, 0.27, 0.44, null]}, "seebeck_mass_in_electron_masses": {"300 K": [0.11, 0.12, 0.43, null], "600 K": [0.13, 0.15, 0.42, null], "900 K": [0.21, 0.23, 0.46, null]}, "highest_power_factor_over_relaxation_time_1e10_W_per_m_K2_s": {"300 K": 3.9, "600 K": 13, "900 K": 23}, "doping_at_that_power_factor_per_cm3": {"300 K": 2e+20, "600 K": 4e+20, "900 K": 6e+20}, "seebeck_coefficient_at_that_power_factor_microvolt_per_K": {"300 K": -51, "600 K": -81, "900 K": -105}, "with_a_coefficient_of_at_least_100_microvolt_per_K": {"highest_power_factor_over_relaxation_time_1e10_W_per_m_K2_s": {"300 K": 1.2, "600 K": 11}, "doping_at_that_power_factor_per_cm3": {"300 K": 3e+18, "600 K": 2e+20}, "seebeck_coefficient_at_that_power_factor_microvolt_per_K": {"300 K": -132, "600 K": -100}}, "gap_of_these_bands_eV": 0.42}, "ground_state": {"method": "r²SCAN", "program": "dft", "energy_above_hull_meV_per_atom": 18, "magnetic_order": "none"}, "notes_on_the_results": {"notes": ["The undoped crystal's own electrons and holes change the coefficient by 10 μV/K or more up to 10¹⁸ per cm³ at 600 K and up to 10¹⁹ at 900 K, and the second set's often at heavier doping and lower temperature too. Those values hang on the gap, and on giving electrons and holes the same relaxation time. r²SCAN usually makes a gap too narrow. HSE06 gives these bands a gap of 1.15 eV.", "The bands have a gap of 0.42 eV, against a gap of 0.46 eV without spin–orbit coupling.", "Within 0.3 eV of their bottom, the conduction bands have minima at Γ (one valley).", "A null Seebeck coefficient at one doping is where the Fermi level would lie over 0.5 eV beyond the gap, which wasn't calculated.", "The highest power factor is sought among the dopings of 10¹⁷ to 10²¹ per cm³ that give the coefficient the carriers' own sign, and leave the Fermi level within 0.5 eV of the gap. At 300 and 600 K its coefficient is under 100 μV/K in size, so the carriers' own conduction of heat would leave a poor thermoelectric."]}, "run_times": {"this_property": ["r²SCAN+SOC single point with band energies, 4 runs (8 atoms, 5×5×5 k-mesh): from 18 s (bands at 27 k-points) to 34 s (bands at 81 k-points) on 16 vCPUs (AMD EPYC), summing to 1.7 min.", "BoltzTraP2, band interpolation and Boltzmann transport (8 atoms, 12 bands, 151 irreducible k-points): 9 s on 4 vCPUs (Intel Xeon).", "BoltzTraP2, band interpolation and search for valleys (8 atoms, 12 bands, 151 irreducible k-points): 9 s on 4 vCPUs (Intel Xeon).", "Together these used 28 vCPU-minutes."]}}